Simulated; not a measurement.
{"formula": "Zr2Se2S", "space_group": "C2/c", "property": "optical response and colour of a metal", "method": {"name": "r²SCAN", "program": "dft", "known_error": "In our tests on 21 metals, its reflectance near 633 nm missed the measured one by 4 percentage points in the median, but by 19 to 28 in copper, TiN and AuAl₂, and in an earlier test by 38 in VN."}, "notes": ["The spectrum is that of independent particles, without local fields or spin–orbit coupling. The free electrons' damping isn't calculated, but taken as 0.1 eV. The transitions between bands are smeared by 0.1 eV, and their lifetimes, which would smooth peaks and dips, are left out.", "A reflectance is a flat surface's at normal incidence, and the colour is that of its mirror reflection in daylight. They and ε are means over polarisations. The film is free-standing and has that mean ε, and the sunlight is AM1.5G. The sphere is far smaller than the wavelength, and a value for a range is a mean over photon energy. The dip is the lowest clear local minimum from 390 to 750 nm, and its place is only rough.", "The lowest plasmon is taken as the first energy at which ε₁ rises through zero with an ε₂ under 2, or under 5 if that zero is sharp. The strongest peak of energy loss can lie far higher."], "values": {"unscreened_plasma_energy_of_free_electrons_eV": 3.24, "least_unscreened_plasma_energy_over_polarisations_eV": 2.39, "polarisation_of_plasmon_and_onset": "in the direction in which the crystal conducts best", "lowest_plasmon_eV": 1.53, "interband_onset_eV": null, "width_of_clear_window_above_plasmon_eV": 0.0, "reflectance_percent": {"450 nm": 30, "550 nm": 27, "633 nm": 33, "650 nm": 35}, "permittivity_at_633_nm": {"ε1": 2.4, "ε2": 6.4}, "dip_in_reflectance": {"wavelength_nm": 560, "reflectance_percent": 27}, "interband_ε2": {"0.5 eV": 21, "0.75 eV": 24, "1 eV": 24, "1.25 eV": 9.9, "1.5 eV": 5.1, "2 eV": 6.1, "3 eV": 8.1, "5 eV": 7.0}, "colour_CIELAB": {"L*": 60, "a*": 5, "b*": -3, "C*": 6}, "sunlight_absorbed_by_an_opaque_piece_percent": 56, "daylight_through_a_10_nm_film_percent": 54, "width_of_hyperbolic_range_eV": 0.29, "absorption_of_a_small_sphere_in_water_um2_per_um3": {"400 to 700 nm": 18, "700 to 1350 nm": 11}, "mean_interband_ε2_from_800_to_2500_nm": 17}, "structure": {"cell": {"a": 6.473, "b": 11.337, "c": 6.448, "beta": 108.86}, "sites": [["Zr", "8f", 0.2325, 0.0781, 0.0047], ["Se", "4e", 0, 0.4087, 0.25], ["Se", "4e", 0, 0.748, 0.25], ["S", "4e", 0, 0.0857, 0.25]], "relaxed_in": "r²SCAN", "starting_structure": "a calculated one from the Alexandria database"}, "ground_state": {"method": "r²SCAN", "program": "dft", "energy_above_hull_meV_per_atom": 60, "magnetic_order": "none"}, "notes_on_the_results": {"notes": ["The free electrons' plasma energy is 3.24 eV (4.1 at 35° from c, 3.0 at 16° from a and 2.4 along b). The plasmon is given for light polarised in the direction in which the crystal conducts best. With the transitions between bands, the lowest plasmon lies at 1.53 eV, where that polarisation's ε₁ rises through zero and ε₂, with the free electrons' part, is 3.4. With such a loss a zero counts only if its width is under a fifth of its energy, and this one's width is 0.26 eV, which depends on the assumed damping.", "Up to 8 eV, the mean ε₂ of the transitions between bands has local peaks of 29 at 0.9 eV, 8.2 at 3.1 eV and 7.9 at 5.6 eV. For light polarised in the direction in which the crystal conducts best, the ε₂ of the transitions between bands is already over 1 at 0.3 eV, the lowest energy that is looked at, so no onset is given. It is over 1 at the plasmon, so no clear window, in which it would stay under 1, opens there.", "At 633 nm, by axis, ε is −1.5 + 4.4i at 26° from c, 3.0 + 6.1i at 45° from a and 5.6 + 8.6i along b. Depending on the polarisation, the reflectance runs from 28 to 38%, a contrast of 10 points.", "Between 0.5 and 5 eV, a small sphere of it in water absorbs with its most prominent peak at 1.36 eV, where its cross-section for each volume is 19 μm² per μm³ and ε is −3.0 + 3.5i for the polarisation that absorbs most. By 5 eV that cross-section has risen further, to 39. The sphere's plasmon needs ε₁ near −3.5 and a small ε₂.", "From 1.41 eV to 1.70 eV the crystal is hyperbolic: ε₁ is negative for one polarisation and positive for another, and in both larger in size than ε₂. The loss matters least at 1.52 eV, where ε is −12 + 8.1i at 34° from c and 7.6 + 4.4i along b. Its lower end is set by the positive ε₁, and just beyond it ε is 4.2 + 4.5i along b. Its upper end is set by the positive ε₁, and just beyond it ε is 9.4 + 10i along b.", "The remaining notes are on the crystal's structure and ground state.", "Another structure of this formula, one from Alexandria in space group Immm, lies 18 meV per atom below the crystal."]}, "run_times": {"this_property": ["r²SCAN single point with independent-particle optics (10 atoms, 288 k-points, 144-point k-mesh for the optics, 147 bands, k·p interpolation between the k-points): 55 s on 16 vCPUs (Intel Xeon)."]}}